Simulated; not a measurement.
{"formula": "CaEu2OsO6", "space_group": "P2_1/c", "property": "relaxed structure and formation energy", "method": {"name": "r²SCAN", "program": "dft", "known_error": "On oxides and halides in our tests, it missed measured formation enthalpies by 0.07 eV per atom and volumes by 1% on average. Its competing phases and elements may have used any of our builds. Put on one zero, their energies agreed within 0.13 meV per atom in nine of ten, but about one magnetic run in fifty ended in another state."}, "notes": ["A learned potential took the relaxation's first steps, and DFT finished it. No distortion of lower symmetry was looked for, except any that an order of spins or orbitals brings, so the crystal may be unstable against one.", "The values with spin–orbit coupling rest on a further run, with no atom moved and the spins started along c. All the others leave it out.", "The hull is built from a list of measured and predicted phases of these elements, in the same method. Most of those were relaxed by a learned potential and then loosely by DFT, which in a few left the potential's cell as it was.", "In our tests the cohesive energies of 22 transition metals missed by 0.4 eV per atom on average, and a compound carries its elements' errors in proportion.", "A label such as O1 counts that element's sites, in the structure's order.", "r²SCAN can make the volume of a compound of divalent Eu 5% too small. It also binds trivalent Eu too weakly, by about 0.6 eV for each Eu atom beyond its usual error, in our test against measurement.", "The magnetic orders were compared without spin–orbit coupling, which is strong on Os, and can change which is lowest.", "r²SCAN can give a metal moments that are too large, or that the real one lacks, and can choose the wrong order."], "caution": "Some of these results are doubtful; see the notes after them.", "structure": {"cell": {"a": 5.603, "b": 5.896, "c": 9.829, "beta": 124.87}, "sites": [["Ca", "2a", 0, 0, 0], ["Eu", "4e", 0.2624, 0.0604, 0.7471], ["Os", "2d", 0.5, 0, 0.5], ["O", "4e", 0.1592, 0.0461, 0.2696], ["O", "4e", 0.262, 0.6786, 0.0502], ["O", "4e", 0.3917, 0.2187, 0.0633]], "relaxed_in": "r²SCAN", "before_relaxation": {"source": "a guess, made by putting other elements into another crystal's structure, and relaxing or resizing it with learned potentials", "space_group": "P2_1/c", "cell": {"a": 5.637, "b": 5.87, "c": 9.831, "beta": 124.55}, "sites": [["Ca", "2a", 0, 0, 0], ["Eu", "4e", 0.2656, 0.0581, 0.7483], ["Os", "2d", 0.5, 0, 0.5], ["O", "4e", 0.1572, 0.0457, 0.2708], ["O", "4e", 0.2691, 0.6824, 0.0541], ["O", "4e", 0.3908, 0.2189, 0.0656]]}}, "values": {"formation_energy_eV_per_atom": -2.642, "energy_above_hull_meV_per_atom": 0, "cohesive_energy_eV_per_atom": 5.8, "band_gap_eV": 0.0, "states_at_fermi_level_per_eV_per_atom": 0.99, "unenhanced_sommerfeld_coefficient_mJ_per_K2_per_mol_of_atoms": 2.33, "density_g_per_cm3": 7.86, "volume_Å3_per_atom": 13.32, "magnetic_order": "ferrimagnetic", "kind_of_order_is_decided_in_this_method": false, "net_moment_μB_per_formula_unit": 10.0, "formation_energy_with_spin_orbit_eV_per_atom": -2.651, "band_gap_with_spin_orbit_eV": 0.0, "states_at_fermi_level_with_spin_orbit_per_eV_per_atom": 1.0, "dimensions_of_bonding": 3, "is_polar": false, "nearest_neighbours_Å": {"Os–O": 1.97, "Ca–O": 2.27, "Eu–O": 2.36}, "neighbours": {"Ca": "6 O (2 at 2.27, 2 at 2.28 and 2 at 2.30 Å) [CaO₆ octahedron, angles 86 to 94°]", "Eu": "8 O at 2.36 to 2.91 Å [1 more O at 3.40 Å]", "Os": "6 O (2 at 1.97 and 4 at 1.98 Å) [OsO₆ octahedron]", "O1": "1 Os at 1.98 Å, 1 Ca at 2.28 Å and 2 Eu at 2.36 and 2.43 Å", "O2": "1 Os at 1.97 Å, 1 Ca at 2.27 Å and 3 Eu (1 at 2.39, 1 at 2.71 and 1 at 2.80 Å)", "O3": "1 Os at 1.98 Å, 1 Ca at 2.30 Å and 3 Eu (1 at 2.41, 1 at 2.64 and 1 at 2.91 Å)"}, "shortest_distances_of_other_pairs_Å": {"Ca–Eu": 3.27, "Eu–Os": 3.3, "Eu–Eu": 3.95}, "lowest_mixture_of_other_formulas": [{"formula": "Ca2EuOsO6", "space_group": "Pc", "share_of_atoms": 0.5, "formation_energy_eV_per_atom": -2.584, "structure_is_by_analogy": true}, {"formula": "Eu3OsO7", "space_group": "Cmcm", "share_of_atoms": 0.33, "formation_energy_eV_per_atom": -2.597, "structure_is_from": "the Materials Project"}, {"formula": "Eu2O3", "space_group": "Ia-3", "share_of_atoms": 0.15, "formation_energy_eV_per_atom": -3.137}, {"formula": "Os", "share_of_atoms": 0.02}], "energy_above_that_mixture_meV_per_atom": -22}, "notes_on_the_results": {"notes": ["The states at the Fermi level are averaged over about 0.1 eV. Its bands overlap so little that this average may be what gives it most of them, so they and the Sommerfeld coefficient are only rough.", "Through its 6 O, Ca shares faces with 2 Eu, edges with 4 Eu, and corners with 2 Eu and 6 Os. Through its 8 O, Eu shares faces with 1 Ca and 1 Os, edges with 2 Ca, 4 Eu and 2 Os, and corners with 1 Ca, 6 Eu and 1 Os. Through its 6 O, Os shares faces with 2 Eu, edges with 4 Eu, and corners with 6 Ca and 2 Eu.", "The formation energy is relative to fcc Ca, distorted bcc Eu (antiferromagnetic in r²SCAN), hcp Os and O₂ molecules.", "Learned potentials relaxed some other structures of this formula and put them higher, and DFT didn't calculate them. The nearest is in space group Fm-3m, and is estimated to lie about 190 meV per atom higher.", "The relaxed crystal is itself among the listed phases, one built by analogy with a form of Sr₂CaOsO₆.", "Its Eu has a moment of about 6 μB, which marks it as trivalent, or nearly so. The real trivalent ion has no moment in its ground state, since its orbital moment, which is left out here, cancels its spin. r²SCAN also puts its one empty majority-spin 4f level at or just above the Fermi level, which closes any real gap or makes it far too narrow.", "The magnetic order is undecided, since the lowest states are too close to rank with confidence.", "Any gap is under 0.05 eV, as the valence and conduction bands touch or nearly do. r²SCAN puts europium's filled 4f states too high, which often closes a gap, and then makes its magnetic order unreliable. In that functional the crystal's electrons nearly fill whole bands, so the real one may well be a semiconductor."]}, "run_times": {"relaxation_and_ground_state": ["The learned potential PET-OMat, first guess at the structure, which DFT may not use (20 atoms): 12 s on 4 vCPUs (AMD EPYC).", "r²SCAN single point (20 atoms, 36 k-points, spin-polarised): 58 s on 4 vCPUs (Intel Xeon).", "r²SCAN single point, 24 runs (spin-polarised): from 15 s (20 atoms, 72 k-points, light settings) to 2.4 min (40 atoms, 180 k-points) on 16 vCPUs (Intel Xeon), summing to 16 min.", "r²SCAN relaxation, 3 runs (spin-polarised, 5 steps): from 55 s (20 atoms, 150 k-points) to 1.8 min (40 atoms, 80 k-points) on 16 vCPUs (Intel Xeon), summing to 3.8 min.", "r²SCAN single point with band energies, 2 runs (20 atoms, 360 k-points, spin-polarised): 2.0 min (bands at 10 k-points) and 2.2 min (bands at 226 k-points) on 16 vCPUs (Intel Xeon).", "r²SCAN single point with density of states (20 atoms, 80 k-points, 640-point k-mesh for the density of states, spin-polarised): 42 s on 16 vCPUs (Intel Xeon).", "r²SCAN+SOC single point with density of states (20 atoms, 80 k-points, 640-point k-mesh for the density of states): 4.5 min on 16 vCPUs (Intel Xeon).", "Together these used 7.8 vCPU-hours."]}}